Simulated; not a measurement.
{"film": "amorphous In–Ga–Zn oxide (In:Ga:Zn = 1:1:4)", "defect": "an oxygen vacancy", "method": "Plane-wave PAW DFT in VASP 6.6.1, with the potentials In_d, Ga_d_GW, Zn, O and H, at 450 eV, in a periodic amorphous cell of about 72 metal atoms, made self-consistent at the one k-point (¼, ¼, ¼). Each run begins with a rough one in PBEsol, which in a charged cell gives a BRMIX warning, as it starts from neutral atoms. Every run is a single point at a structure that r²SCAN relaxed in our DFT code, in a cell that a learned potential had quenched. A defect's structure is a minimum from a search about one site. It needn't be the lowest there, nor its charge the stable one. The cell has one defect for about 100 O, and a uniform background cancels any charge. Its O are matched to the perfect film's by the least movement, which also names any vacant site, and a distance from the defect is from the nearest of that site and its H. r²SCAN and LAK are meta-GGAs, and HSE06 is a screened hybrid. A quadrupole coupling, as NMR sees it, is C_Q = eQV_zz/h, where V_zz is the largest principal value in size of the electric field gradient at the nucleus, with the atoms at rest and no spin. η is that tensor's asymmetry, from 0 to 1, and near 1 the sign of C_Q means little. Q is 2.85783 for ²H, −25.58 for ¹⁷O, 772 for ¹¹⁵In, 107 for ⁷¹Ga and 122 for ⁶⁷Zn, in mb (Pyykkö, Mol. Phys. 116, 1328, 2018), the last good to 8%. The cores are frozen, so their polarisation is left out. The atoms described are any H, any hydroxyl's O, the nearest metal to any H on metal and, where electrons are trapped, the nearby metal or pair of metals whose spheres gain most s electrons in r²SCAN. Beside an H, those must also match the metals that hold the electrons in our DFT code. If that leaves no O or no metal, the most changed one is added, which is that within 4 Å whose 1s level the defect moves most, up or down. In, Ga and Zn count as bonded to O within 2.65, 2.35 and 2.5 Å, and to H within 2.45, 2.2 and 2.25, and H to O within 1.3.", "film's_making": "The film is modelled by 6 cubic, periodic and stoichiometric cells of 156 atoms, with no surface and no hydrogen of their own. A learned potential cooled each from a melt, at 10 K/ps from 1,900 to 700 K, at no pressure. 2 more of this film's cells were dropped for beginning to crystallise. r²SCAN relaxed the cells to zero pressure, though a cube keeps a shear stress of about 1 GPa, and aged them: it put a vacancy (neutral, and +2) or a proton at each O, or a hydride beside each metal atom, relaxed, undid that and relaxed again, and kept any form that was over 0.04 eV lower with no O–O or metal–metal bond. A wider search can still find lower ones. A sputtered or ALD film isn't made so, and its structure may differ.", "known_errors": "Against PySCF's r²SCAN with all electrons in 11 small molecules, the gradients at In, Ga and Zn were on average 10 to 12% too small with the usual potentials, and 2 to 4% with semicore ones, which free the next s and p shells. With either they were about 4% too small at O, and 3% too large at H. In four cells of amorphous InGaZnO₄, semicore potentials raised In's by 10%, Ga's by 9% and Zn's by 4%. No value here is corrected for that. In five defects' cells with the usual potentials, a cutoff of 600 eV or four k-points moved an element's in r²SCAN by under 1% on average. No larger cell was tried, and no second code has repeated a film.", "lab_check": "Against seven measured couplings of Zn, Ga and O in crystalline oxides and hydroxides, r²SCAN's median miss was 20%, which misses our bar of 15%, LAK's 20% and HSE06's 18%. r²SCAN's were 20 to 26% too small at three Ga, 43% at the one Zn, and up to 17% too large at three O. With semicore potentials, which we tried afterwards, its median miss was 18%. We found none at In or H, or in a film.", "series": "Quadrupole couplings: oxygen vacancies in amorphous In–Ga–Zn oxide (In:Ga:Zn = 1:1:4)", "cell": {"name": "cell 3, site 83", "atoms_with_no_defect": "In12 Ga12 Zn48 O84", "side_Å": 12.46, "film's_density_g/cm³": 5.7}, "charge": "+2", "metals_about_the_vacant_site_in_the_perfect_film": "InZn3", "atoms_within_4_Å_of_the_defect_or_described_below,_by_their_numbers_in_this_cell,_xyz_in_Å": "the vacant site: 0.00 0.00 0.00; In 9: 1.38 0.78 -0.20; O 117: 1.04 -0.43 -1.81; O 100: 0.11 1.73 1.27; O 101: -1.87 -0.89 -1.02; Zn 34: -0.26 0.29 2.45; Zn 62: 0.90 -2.11 -0.96; Zn 28: -2.11 0.96 -1.39; O 78: 2.76 -0.13 1.09; Ga 23: -2.45 -1.59 0.57; O 125: -1.68 -1.04 2.26; O 106: 0.40 -2.80 1.14; O 143: -0.68 1.66 -2.67; O 149: 1.98 2.52 -1.03; O 154: -3.05 1.85 0.23; Zn 37: 0.09 3.19 -1.75; O 98: 1.17 -0.47 3.43; O 127: -0.38 -3.26 -1.72; Zn 44: -1.68 -2.10 -2.61; O 124: 2.72 -2.56 -0.45; In 11: 0.48 0.25 -3.74; Ga 15: 0.67 3.48 1.86", "about_this_form": ["A wider search in r²SCAN has since found a lower form at this site and charge."], "nuclei": [{"nucleus": "¹⁷O of atom 100", "is": "the most changed O within 4 Å", "neighbours_(and_how_many_O_each_metal_has)": "Zn at 1.90 Å (3 O), Ga at 1.93 Å (5 O), In at 2.16 Å (4 O)", "from_the_defect_Å": 2.15, "in_the_perfect_film": "Ga at 1.82 Å (4 O), Zn at 1.95 Å (4 O), In at 2.16 Å (5 O)", "moved_from_there_Å": 1.13, "in_the_perfect_film_in_r²SCAN": {"C_Q_MHz": 4.84, "η": 0.91}, "C_Q_MHz": {"r²SCAN": 5.76, "LAK": 5.48, "HSE06": 5.96}, "η": {"r²SCAN": 0.65, "LAK": 0.67, "HSE06": 0.65}}, {"nucleus": "⁶⁷Zn of atom 34", "is": "the most changed metal within 4 Å", "neighbours": "O at 1.89, 1.90 and 1.95 Å; nearest metal Zn at 3.11 Å", "from_the_defect_Å": 2.48, "in_the_perfect_film": "O at 1.94, 1.95, 1.96 and 2.09 Å; nearest metal In at 3.28 Å", "moved_from_there_Å": 0.55, "in_the_perfect_film_in_r²SCAN": {"C_Q_MHz": 21.5, "η": 0.39}, "C_Q_MHz": {"r²SCAN": 49.9, "LAK": 50.7, "HSE06": 50.2}, "η": {"r²SCAN": 0.15, "LAK": 0.15, "HSE06": 0.17}}], "other_atoms_within_4_Å": {"columns": "the atom (and its neighbours), its distance from the defect in Å, C_Q in MHz in the perfect film in r²SCAN, the same here in r²SCAN, LAK and HSE06, and η here in r²SCAN", "rows": ["In 9 (4 O, was 5 O) 1.60 -203 243 240 256 0.15", "O 117 (In2Zn, was In2Zn2) 2.13 -3.50 6.49 6.14 6.72 0.94", "O 101 (GaZn2) 2.30 4.71 4.81 4.52 4.97 0.56", "Zn 62 (4 O, was 5 O) 2.48 -15.8 39.9 40.7 40.4 0.32", "Zn 28 (4 O, was 5 O) 2.70 -16.6 23.8 24.4 24.1 0.81", "O 78 (InGa2Zn) 2.97 1.26 -2.28 -2.14 -2.43 0.97", "Ga 23 (4 O) 2.97 13.0 9.3 9.2 9.7 0.81", "O 125 (InGaZn2) 3.00 -3.14 -2.89 -2.77 -2.95 0.27", "O 106 (In2Zn2) 3.06 -2.52 -2.82 -2.67 -2.98 0.16", "O 143 (InZn3) 3.22 -3.29 -2.48 -2.40 -2.62 0.82", "O 149 (InZn3) 3.37 1.95 3.51 3.29 3.62 0.37", "O 154 (InZn3) 3.58 2.27 -2.90 -2.71 -3.09 0.45", "Zn 37 (5 O, was 4 O) 3.64 19.6 18.3 18.9 18.7 0.96", "O 98 (GaZn2) 3.65 3.52 -4.54 -4.31 -4.73 0.73", "O 127 (InZn3) 3.70 2.04 -1.27 1.26 -1.34 0.99", "Zn 44 (4 O) 3.75 9.3 14.8 15.0 15.0 0.38", "O 124 (GaZn3) 3.76 2.72 -2.70 -2.56 -2.82 0.68", "In 11 (5 O) 3.78 -124 165 161 173 0.47", "Ga 15 (5 O, was 4 O) 4.00 -16.4 13.5 13.6 13.9 0.22"]}, "run_times": ["r²SCAN ground state, with core levels and field gradients, in VASP, 2 runs (155 to 156 atoms): 456 to 616 s each on 16 vCPUs (AMD EPYC).", "LAK ground state, with core levels and field gradients, in VASP (155 atoms): 703 s on 16 vCPUs (AMD EPYC).", "HSE06 ground state, with core levels and field gradients, in VASP (155 atoms): 2,080 s on 16 vCPUs (Intel Xeon)."]}